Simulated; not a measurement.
{"formula": "C8H9NO2", "space_group": "P2_1/c", "property": "effective masses", "method": {"name": "r²SCAN+rVV10 without spin–orbit coupling or phonons, as the bare bands' conductivity masses, averaged over each edge's carriers at 300 K", "program": "The DFT code and BoltzTraP2 26.3.1"}, "notes": ["A carrier's mass is the harmonic mean over directions.", "The distance to the next band is the least at one k-point, among the states within 0.1 eV of the edge.", "Values are capped at 50 mₑ. A heavier mass is only rough, and the interpolation's noise can make it far too light.", "Coordinates of k are in the reciprocal axes of the conventional cell.", "The remaining notes are on the crystal's structure and ground state.", "In a crystal of molecules, the gap in r²SCAN+rVV10 was typically 35 to 45% narrower than by G₀W₀ in our tests."], "values": {"electron_mass_mₑ": 8.7, "electron_masses_by_direction_mₑ": {"along b": 5.4, "along a": 6.9, "along c": "over 50"}, "electron_density_of_states_mass_mₑ": 9.8, "effective_density_of_conduction_states_at_300_K_per_cm3": 7.7e+20, "conduction_bottom_at": "zone-boundary point k = (0.5, 0.5, 0)", "distance_to_the_next_conduction_band_eV": 0.0, "hole_mass_mₑ": 4.0, "hole_masses_by_direction_mₑ": {"along b": 1.5, "at 21° from [10−1]": 16, "at 17° from [101]": "over 50"}, "hole_density_of_states_mass_mₑ": 5.1, "effective_density_of_valence_states_at_300_K_per_cm3": 2.9e+20, "valence_top_at": "zone-boundary point k = (0.5, 0, 0)", "distance_to_the_next_valence_band_eV": 0.0}, "structure": {"cell": {"a": 13.095, "b": 3.741, "c": 13.995, "beta": 92.03}, "sites": [["C", "4e", 0.0936, 0.1756, 0.3287], ["C", "4e", 0.1955, 0.1832, 0.8455], ["C", "4e", 0.226, 0.024, 0.9331], ["C", "4e", 0.2663, 0.2063, 0.7731], ["C", "4e", 0.3254, 0.6038, 0.4493], ["C", "4e", 0.3546, 0.734, 0.0441], ["C", "4e", 0.3647, 0.0787, 0.7879], ["C", "4e", 0.3934, 0.5733, 0.3757], ["H", "4e", 0.0759, 0.0374, 0.2617], ["H", "4e", 0.0929, 0.0981, 0.9815], ["H", "4e", 0.1132, 0.6601, 0.0869], ["H", "4e", 0.2418, 0.1711, 0.2058], ["H", "4e", 0.301, 0.5247, 0.0635], ["H", "4e", 0.3539, 0.568, 0.6016], ["H", "4e", 0.4196, 0.0958, 0.7319], ["H", "4e", 0.4311, 0.6191, 0.0431], ["H", "4e", 0.4704, 0.6747, 0.3875], ["O", "4e", 0.0678, 0.5666, 0.135], ["O", "4e", 0.16, 0.5035, 0.5053], ["N", "4e", 0.0256, 0.2158, 0.3918]], "relaxed_in": "r²SCAN+rVV10", "starting_structure": "a measured one from the Crystallography Open Database"}, "ground_state": {"method": "r²SCAN+rVV10", "program": "dft", "energy_above_hull_meV_per_atom": 250, "magnetic_order": "none"}, "notes_on_the_results": {"notes": ["Electrons, whose edge lies at the zone-boundary point k = (0.5, 0.5, 0): 5.42 mₑ along b, 6.88 along a and 75 along c, with a harmonic mean of 8.75. Their density-of-states mass, with all bands and valleys, is 9.78 mₑ. Two bands meet at the edge, to within 5 meV.", "Holes, whose edge lies at the zone-boundary point k = (0.5, 0, 0): 1.49 mₑ along b, 16.5 at 21° from [10−1] and 95 at 17° from [101], with a harmonic mean of 4.04. Their density-of-states mass, with all bands and valleys, is 5.15 mₑ. At the edge's own wavevector, the next band lies 0.04 eV lower. Among the states within 0.1 eV of the edge, that vertical distance falls to zero.", "The remaining notes are on the crystal's structure and ground state.", "Its volume ends 9% smaller than in the measured structure from which it began. The calculation leaves out thermal and zero-point expansion.", "Another structure of this formula, one from the Materials Project in space group P2_1/c too, made of separate C₈H₉O₂N molecules whose atoms are bonded differently, lies 101 meV per atom below the crystal."], "on_the_method": {"known_error": "We have no test on crystals of molecules or on bands as narrow as its electrons' and holes', whose masses depend strongly on the functional, and whose real carriers often hop as small polarons."}}, "run_times": {"this_property": ["r²SCAN+rVV10 single point with band energies, 6 runs (80 atoms, 18 k-points): from 4 s (bands at 1 k-point) to 87 s (bands at 320 k-points) on 16 vCPUs, summing to 3.4 min.", "BoltzTraP2, band interpolation and Boltzmann transport (80 atoms, 8 bands, 250 irreducible k-points): 3 s on 4 vCPUs (AMD EPYC).", "Together these used 55 vCPU-minutes."]}}